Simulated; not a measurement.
{"series": "Ni in place of Al at the dislocations of AlP", "what_changes": "the dislocation", "about": "These values are gathered from the members' own records, and the series may have further members that aren't given here. A pair of members is compared in the methods that have both. The methods disagree on it if two put it in opposite orders, each by more than any stated margin, and it's otherwise too close to tell if one is within that margin. Signs are counted likewise. A percentage is null where the mean size is within the margin. Agreement between methods doesn't show that they're right.", "quantities": [{"quantity": "the binding energy at the best place found, with the Fermi level at mid-gap unless a note says otherwise, in eV (positive for attraction)", "methods_and_checks": ["Plane-wave PAW DFT, on periodic arrays of dislocations 1 to 4 nm apart. r²SCAN relaxed the structures, and the other methods are single points. This kind of calculation missed its small check against measurements. In Si, r²SCAN binds neutral O 44% and neutral B 90% more strongly than measured, and neutral Au 53% more weakly, though measurements average over sites. A weaker check of sites, mostly against images of nitride alloys, passed with 9 of 10: in eight cases in GaN, AlN and diamond (four from one experiment) r²SCAN puts the solute on the observed side of the core, as its size alone would, and in GaN it picks the dislocation that gathers more Al, but not the one that gathers more Mg. Binding energies in other hosts, and the charge levels, are unchecked."], "members": [{"member": "30° Shockley partial (Al core)", "note": "Its charge is +2 at the core and −1 in the perfect crystal. Its Fermi level is 55% of the way up the gap. In HSE06 the clean cell would itself take up charge at that Fermi level, so the neutral line isn't the true reference there. Its record lists other doubts.", "r²SCAN": 1.32, "HSE06": 1.34, "dielectric-dependent r²SCAN hybrid": 1.18}, {"member": "30° Shockley partial (P core)", "note": "Its charge is −1 at the core and −1 in the perfect crystal. In r²SCAN the clean cell would itself take up charge at that Fermi level, so the neutral line isn't the true reference there. Its record lists other doubts.", "r²SCAN": 0.71, "HSE06": 0.72, "dielectric-dependent r²SCAN hybrid": 0.7}], "agreement": {"margin": 0.03, "all methods": {"on_each_member's_sign": {"agree": 2, "disagree": 0}, "on_each_pair's_order": {"agree": 1, "disagree": 0}}, "HSE06 against r²SCAN": {"on_each_member's_sign": {"agree": 2, "disagree": 0}, "on_each_pair's_order": {"agree": 1, "disagree": 0}, "mean_difference": 0.015, "mean_absolute_difference_as_percent_of_the_mean_size": 1.5, "mean_absolute_difference_in_changes_between_members_as_percent_of_their_mean_size": 1.6}, "dielectric-dependent r²SCAN hybrid against r²SCAN": {"on_each_member's_sign": {"agree": 2, "disagree": 0}, "on_each_pair's_order": {"agree": 1, "disagree": 0}, "mean_difference": -0.075, "mean_absolute_difference_as_percent_of_the_mean_size": 7.4, "mean_absolute_difference_in_changes_between_members_as_percent_of_their_mean_size": 21.3}}}]}